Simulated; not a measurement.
{"guest": "Ta", "face": "TaSi₂(10-12)", "about": "Ta in place of Si, from the face inwards. That bears on whether it gathers at the face of a growing film of TaSi2, or is buried in it. The face was cut from the crystal with a = 4.80, c = 6.59 Å, with Si outermost.", "method": "Plane-wave PAW DFT in VASP 6.6.1, with its usual datasets at 450 eV. rev-vdW-DF2 made the structures, from the proposals of the learned potential PET-MAD. RPBE, BEEF-vdW and r²SCAN+rVV10 are single points on those, with all lengths scaled to each one's own lattice. The face is an ideal one, in a small cell with no other defect, and energies are electronic unless they say otherwise. The slab is Ta24Si52, 10.2 Å thick with its lowest 24 atoms held, in a cell of 1.02 nm² by 23.9 Å. Its k-mesh is 2×2 shifted for structures and 4×3 shifted for energies, which are extrapolated from a Gaussian smearing of 0.2 eV, and have a dipole correction. The slab's runs have no spin, and each state was tested for a magnet from one start in rev-vdW-DF2. As the clean slab relaxed, an atom moved by 0.37 Å from the ideal cut. Against rev-vdW-DF2's, lengths are +0.6% in RPBE, +0.0% in BEEF-vdW, -0.5% in r²SCAN+rVV10. The guest is counted from solid Ta, and the atom that it replaces from solid Si, which needn't be in equilibrium with this compound.", "search": "One Si atom was replaced in each of 4 of its planes. At each site, PET-MAD relaxed 32 starts up to 1.5 Å off the site, and DFT the lowest one or two that stayed within 2.4 Å of it and left the other atoms on theirs. Any structure in which whole planes of the film had slid was set aside, even if lower, since these values are for the unfaulted film. The guest may be lower between the atoms, on top of the face, or where a neighbour has filled the site, none of which is sought here, and nor is any barrier.", "known_errors": ["Our check against measurements, mostly quoted ones, had only lone atoms in pure metals, with no halogen and only two on a lattice site. It added the interstitials' zero-point energies. For the deepest H's energy against the enthalpy of solution in the bulk, in 14 cases (H), rev-vdW-DF2 was off by a mean 0.11 eV (24% of their mean size), and by 21% in the changes between them, which met our mark. The first figure is 42% in RPBE, 52% in BEEF-vdW and 23% in r²SCAN+rVV10. For the face's state against the deepest, beside the enthalpy of segregation, in 15 cases (C, S, Si and H), rev-vdW-DF2 was off by a mean 0.29 eV (23% of their mean size), and by 56% in the changes between them, which missed our mark. The first figure is 25% in RPBE, 25% in BEEF-vdW and 30% in r²SCAN+rVV10. Those on a lattice site were off by 0.70 eV (50%) and 0.75 eV (79%), against measurements that we had marked beforehand as weak.", "In random samples, the differences between a case's states and tops moved by a mean 0.01 eV (1% of their mean size) and at most 0.10 eV, in 174 cases, with two more k-points each way in rev-vdW-DF2. Lone atoms' formation energies then moved by a mean 0.01 eV (1% of their mean size) and at most 0.14 eV, in 171 cases. The Bader charges' grid wasn't tested.", "Our DFT code, a second code with its own datasets, differed on the energies between states and tops by a mean 0.02 eV (1% of their mean size) and at most 0.14 eV, in 122 cases, and in r²SCAN+rVV10 by a mean 0.02 eV (1% of their mean size) and at most 0.15 eV, in 122 cases. It didn't repeat the formation energies.", "On lattice sites, a larger slab moved those differences in rev-vdW-DF2 by a mean 0.11 eV (13% of their mean size) and at most 0.53 eV, in 18 cases, and the formation energies by a mean 0.09 eV (5% of their mean size) and at most 0.59 eV, in 20 cases.", "Between the atoms, a larger slab moved those differences in rev-vdW-DF2 by a mean 0.08 eV (4% of their mean size) and at most 0.37 eV, in 9 cases, and the formation energies by a mean 0.05 eV (4% of their mean size) and at most 0.20 eV, in 9 cases.", "With three times the starts, on the same potential, 1 of 119 states and 1 of 15 tops were new or over 0.05 eV lower."], "sites": [{"site_under_the_outermost_atoms_Å": 0.0, "the_guest_lies": "in the site", "formation_energy_eV": {"rev-vdW-DF2": 2.19, "RPBE": 2.09, "BEEF-vdW": 2.15, "r²SCAN+rVV10": 2.28, "range": "0.19 eV, 9% of their mean size", "signs": "agree"}, "energy_over_that_at_4.2_Å_eV": {"rev-vdW-DF2": 0.38, "RPBE": 0.32, "BEEF-vdW": 0.31, "r²SCAN+rVV10": 0.42, "range": "0.11 eV, 31% of their mean size", "signs": "agree"}, "in_rev-vdW-DF2": {"move_off_the_site_Å": 0.7, "height_over_the_clean_face's_outermost_atoms_Å": 0.29, "nearest_neighbours_Å": {"Si": [2.53, 2.65, 2.96], "Ta": [2.63, 2.78, 3.21]}, "bader_charge_e": 0.3, "largest_move_of_a_film_atom_Å": 0.19, "it_and_its_neighbours_Å": "Ta 0.00 0.00 0.29; Si -0.85 -0.43 -2.05; Ta 1.55 -1.44 -1.27; Si -0.84 -2.46 -0.25; Ta -2.10 1.45 -0.81; Si 0.30 2.49 -1.29; Ta 2.69 1.40 -0.77"}}, {"site_under_the_outermost_atoms_Å": 0.4, "the_guest_lies": "in the site", "formation_energy_eV": {"rev-vdW-DF2": 1.97, "RPBE": 1.86, "BEEF-vdW": 1.89, "r²SCAN+rVV10": 2.0, "range": "0.14 eV, 7% of their mean size", "signs": "agree"}, "energy_over_that_at_4.2_Å_eV": {"rev-vdW-DF2": 0.16, "RPBE": 0.09, "BEEF-vdW": 0.06, "r²SCAN+rVV10": 0.14, "range": "0.10 eV, 89% of their mean size", "signs": "agree"}, "in_rev-vdW-DF2": {"move_off_the_site_Å": 0.28, "height_over_the_clean_face's_outermost_atoms_Å": -0.1, "nearest_neighbours_Å": {"Si": [2.64, 2.68, 2.8, 3.14], "Ta": [2.75, 2.83, 2.95]}, "bader_charge_e": 0.37, "largest_move_of_a_film_atom_Å": 0.45, "it_and_its_neighbours_Å": "Ta 0.00 0.00 -0.10; Si 0.97 -0.89 -2.39; Si -0.15 1.94 -1.94; Ta 2.28 1.02 -1.27; Si 0.98 -2.60 -0.45; Ta -1.41 -1.96 -1.58; Ta -2.54 1.00 -1.22; Si 1.05 2.96 0.03"}}, {"site_under_the_outermost_atoms_Å": 1.9, "the_guest_lies": "in the site", "formation_energy_eV": {"rev-vdW-DF2": 1.72, "RPBE": 1.71, "BEEF-vdW": 1.77, "r²SCAN+rVV10": 1.78, "range": "0.07 eV, 4% of their mean size", "signs": "agree"}, "energy_over_that_at_4.2_Å_eV": {"rev-vdW-DF2": -0.09, "RPBE": -0.07, "BEEF-vdW": -0.07, "r²SCAN+rVV10": -0.08, "range": "0.02 eV, of values near zero", "signs": "agree"}, "in_rev-vdW-DF2": {"move_off_the_site_Å": 0.2, "height_over_the_clean_face's_outermost_atoms_Å": -2.0, "nearest_neighbours_Å": {"Ta": [2.66, 2.73, 2.79, 2.8, 2.81], "Si": [2.67, 2.67, 2.69, 2.75, 2.77, 3.21]}, "bader_charge_e": 0.5, "largest_move_of_a_film_atom_Å": 0.2, "it_and_its_neighbours_Å": "Ta 0.00 0.00 -2.00; Ta -1.25 1.89 -0.61; Si 1.21 1.00 0.16; Si -1.16 -2.02 -3.30; Si 0.01 -2.13 -0.36; Ta 1.26 -0.97 -4.23; Si 2.36 1.07 -2.92; Si -2.40 1.08 -2.85; Ta 2.41 -1.09 -1.12; Ta -2.42 -1.16 -1.20; Ta 0.00 2.19 -3.76; Si -1.22 0.18 -4.96"}}, {"site_under_the_outermost_atoms_Å": 4.2, "the_guest_lies": "in the site", "formation_energy_eV": {"rev-vdW-DF2": 1.81, "RPBE": 1.78, "BEEF-vdW": 1.84, "r²SCAN+rVV10": 1.86, "range": "0.08 eV, 4% of their mean size", "signs": "agree"}, "in_rev-vdW-DF2": {"move_off_the_site_Å": 0.23, "height_over_the_clean_face's_outermost_atoms_Å": -4.0, "nearest_neighbours_Å": {"Si": [2.66, 2.69, 2.69, 2.76, 2.81, 3.16, 3.18], "Ta": [2.7, 2.75, 2.75, 2.82, 2.9]}, "bader_charge_e": 0.55, "largest_move_of_a_film_atom_Å": 0.26, "it_and_its_neighbours_Å": "Ta 0.00 0.00 -4.00; Si 0.16 2.54 -3.22; Si 0.02 -2.12 -2.35; Si 1.30 -1.81 -5.50; Ta 0.10 0.36 -1.33; Ta -1.12 -0.81 -6.38; Ta -2.41 -1.08 -3.23; Si -2.34 1.07 -4.98; Si 2.40 1.09 -4.96; Ta 2.50 -1.08 -3.28; Ta 0.09 2.23 -5.85; Si -2.26 1.40 -2.30; Si -1.09 -2.94 -4.56"}}], "run_times": ["rev-vdW-DF2 single points on a crystal at several volumes in VASP, 3 runs (1 to 9 atoms): 395 to 716 s each on 16 vCPUs (AMD EPYC).", "RPBE single points on a crystal at several volumes in VASP, 3 runs (1 to 9 atoms): 23 to 119 s each on 16 vCPUs (AMD EPYC).", "BEEF-vdW single points on a crystal at several volumes in VASP, 3 runs (1 to 9 atoms): 386 to 758 s each on 16 vCPUs (AMD EPYC).", "r²SCAN+rVV10 single points on a crystal at several volumes in VASP, 3 runs (1 to 9 atoms): 97 to 454 s each on 16 vCPUs (AMD EPYC).", "a search with the learned potential PET-MAD, 5 runs (76 atoms): 58 to 88 s each on 16 vCPUs (AMD EPYC, Intel Xeon).", "rev-vdW-DF2 relaxation of a slab in VASP, with the learned potential PET-MAD choosing the steps, 8 runs (76 atoms): 495 to 1,003 s each on 16 vCPUs (AMD EPYC, Intel Xeon).", "rev-vdW-DF2 single point on a slab in VASP, with Bader's charges by critic2, 5 runs (76 atoms): 538 to 850 s each on 16 vCPUs (AMD EPYC, Intel Xeon).", "RPBE, BEEF-vdW and r²SCAN+rVV10 single points on a slab in VASP, 5 runs (76 atoms): 1,930 to 3,552 s each on 16 vCPUs (AMD EPYC, Intel Xeon).", "rev-vdW-DF2 test for spin in VASP, 5 runs (76 atoms): 611 to 888 s each on 16 vCPUs (AMD EPYC, Intel Xeon)."]}